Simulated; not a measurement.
{"formula": "ScIr3B4", "space_group": "P6_3/m", "property": "Seebeck coefficient against doping and temperature", "of": {"carriers": "holes"}, "method": {"name": "Boltzmann equation at a constant relaxation time, on r²SCAN's bands with spin–orbit coupling", "program": "The DFT code and BoltzTraP2 26.3.1", "known_error": "In our tests on six undoped semimetals at 300 K, it had the wrong sign in four, and missed the measured coefficients by 9 to 177 μV/K. In later tests with the DFT code on ScAs and WSi₂, whose bands overlap by over 1 eV, it had the right signs, and missed their small coefficients by up to 7 μV/K. Our only test on a doped crystal whose bands overlap by over 0.1 eV in r²SCAN was Cu₃SbSe₄, which is really a semiconductor, and there it missed measured coefficients by up to 340 μV/K."}, "notes": ["Each mass is that of one parabolic band with as many holes and the same conductivity or Seebeck coefficient. Those are of the holes alone, and count the undoped crystal's own among them.", "The values without an axis are for grains of all orientations side by side.", "While one sign of carrier conducts, the coefficient depends on how the relaxation time changes with energy, and not on its length. The second set of values has scattering in proportion to the density of states, which in doped crystals missed measurements by more, nearly always falling short, and sometimes had the wrong sign. Among undoped semimetals it had the measured sign in CoSi, NbP, NbAs, TaAs and ScAs, but on r²SCAN's bands not in Fe₂VAl.", "Doping only moves the Fermi level in the static crystal's bands, which is crude at 10²¹ per cm³. Phonon drag and polarons are left out, and whether the crystal can be so doped or so heated isn't calculated."], "caution": "Some of these results are doubtful; see the notes after them.", "values": {"net_doping_per_cm3": [1e+18, 1e+19, 1e+20, 1e+21], "seebeck_coefficient_microvolt_per_K": {"300 K": [27, 27, 25, 14], "600 K": [26, 26, 27, 22], "900 K": [13, 13, 14, 18]}, "seebeck_coefficient_with_scattering_by_density_of_states_microvolt_per_K": {"300 K": [30, 30, 27, -1], "600 K": [35, 35, 33, 2], "900 K": [24, 24, 23, 4]}, "seebeck_coefficient_by_axis_microvolt_per_K": {"a": {"300 K": [36, 35, 34, 18], "600 K": [41, 41, 41, 28], "900 K": [31, 31, 32, 24]}, "c": {"300 K": [18, 18, 17, 8], "600 K": [11, 11, 13, 16], "900 K": [-5, -5, -3, 12]}}, "conductivity_over_relaxation_time_1e18_per_ohm_m_s": {"300 K": [49, 49, 51, 66], "600 K": [51, 52, 53, 64], "900 K": [55, 56, 56, 62]}, "conductivity_over_relaxation_time_by_axis_1e18_per_ohm_m_s": {"a": {"300 K": [36, 36, 38, 55], "600 K": [39, 39, 40, 52], "900 K": [41, 41, 42, 49]}, "c": {"300 K": [74, 74, 76, 89], "600 K": [77, 77, 78, 88], "900 K": [84, 84, 84, 88]}}, "undoped_seebeck_coefficient_microvolt_per_K": {"300 K": 27, "600 K": 26, "900 K": 13}, "undoped_seebeck_coefficient_with_scattering_by_density_of_states_microvolt_per_K": {"300 K": 30, "600 K": 35, "900 K": 24}, "undoped_seebeck_coefficient_by_axis_microvolt_per_K": {"a": {"300 K": 36, "600 K": 41, "900 K": 31}, "c": {"300 K": 18, "600 K": 11, "900 K": -5}}, "undoped_conductivity_over_relaxation_time_1e18_per_ohm_m_s": {"300 K": 49, "600 K": 51, "900 K": 55}, "undoped_conductivity_over_relaxation_time_by_axis_1e18_per_ohm_m_s": {"a": {"300 K": 36, "600 K": 39, "900 K": 41}, "c": {"300 K": 74, "600 K": 77, "900 K": 84}}, "undoped_carriers_of_each_sign_per_cm3": {"300 K": 3.9e+20, "600 K": 5.1e+20, "900 K": 7.1e+20}, "fermi_level_below_the_valence_band_top_eV": {"300 K": [0.13, 0.13, 0.14, 0.24], "600 K": [0.13, 0.13, 0.14, 0.23], "900 K": [0.14, 0.14, 0.14, 0.22]}, "conductivity_mass_in_electron_masses": {"300 K": [0.33, 0.33, 0.35, 0.53], "600 K": [0.43, 0.43, 0.44, 0.6], "900 K": [0.57, 0.57, 0.58, 0.74]}, "seebeck_mass_in_electron_masses": {"300 K": [1.2, 1.2, 1.1, 0.82], "600 K": [1.1, 1.1, 1.1, 0.85], "900 K": [1.0, 1.0, 1.0, 0.83]}, "highest_power_factor_over_relaxation_time_1e10_W_per_m_K2_s": {"300 K": 3.5, "600 K": 4.4, "900 K": 2.2}, "doping_at_that_power_factor_per_cm3": {"300 K": 1e+17, "600 K": 4e+20, "900 K": 8e+20}, "seebeck_coefficient_at_that_power_factor_microvolt_per_K": {"300 K": 27, "600 K": 28, "900 K": 19}, "overlap_of_these_bands_eV": 0.42}, "structure": {"cell": {"a": 7.58, "c": 3.457}, "sites": [["Sc", "2c", "1/3", "2/3", 0.25], ["Ir", "6h", 0.3295, 0.0766, 0.25], ["B", "2b", 0, 0, 0], ["B", "6h", 0.4516, 0.4014, 0.25]], "relaxed_in": "r²SCAN", "starting_structure": "a measured one from the Crystallography Open Database"}, "ground_state": {"method": "r²SCAN", "program": "dft", "energy_above_hull_meV_per_atom": 0, "magnetic_order": "none"}, "notes_on_the_results": {"notes": ["The undoped crystal's own electrons and holes change the coefficient by 10 μV/K or more up to 10²¹ per cm³ at 300 K, up to 10²¹ at 600 K and up to 10²¹ at 900 K, and the second set's often at heavier doping and lower temperature too. Those values hang on the overlap, and on giving electrons and holes the same relaxation time. r²SCAN can close a real gap. HSE06 gives these bands no gap.", "The bands have an overlap of 0.42 eV, against an overlap of 0.74 eV without spin–orbit coupling. A narrow gap or an overlap can change much with the method, and these results with it.", "Within 0.3 eV of their top, the valence bands have maxima at a point near k = (0.33, 0.33, 0.16) (4 valleys), at a point near k = (0.33, 0.33, 0.06) (4 valleys, 0.03 eV lower) and at Γ (one valley, 0.16 eV lower). Here k is in the reciprocal axes of the conventional cell. Valleys with a barrier of under 15 meV between them count as one.", "BoltzTraP2 interpolated the bands from 683 k-points that symmetry leaves distinct, and misses further points in and around the overlap by about 1 meV.", "If the real crystal has a gap, even HSE06 may leave it too narrow or closed, since the structure was relaxed without one, which can move the bonds that set it.", "The undoped values hang on the overlap, and the coefficient above all on the assumption that electrons and holes have the same relaxation time.", "The highest power factor is sought among the dopings of 10¹⁷ to 10²¹ per cm³ that give the coefficient the carriers' own sign, and leave the Fermi level within 0.5 eV of the overlap. At 300 K it is still rising at one of those limits. At 300, 600 and 900 K its coefficient is under 100 μV/K in size, so the carriers' own conduction of heat would leave a poor thermoelectric."]}, "run_times": {"this_property": ["r²SCAN+SOC single point with band energies, 6 runs (16 atoms, 432 k-points): from 24 s (bands at 30 k-points) to 57 s (bands at 132 k-points) on 16 vCPUs (AMD EPYC), summing to 4.4 min.", "BoltzTraP2, band interpolation and Boltzmann transport (16 atoms, 8 bands, 683 irreducible k-points): 31 s on 4 vCPUs (Intel Xeon).", "BoltzTraP2, band interpolation and search for valleys (16 atoms, 8 bands, 683 irreducible k-points): 26 s on 4 vCPUs (Intel Xeon).", "Together these used 74 vCPU-minutes."]}}